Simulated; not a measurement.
{"formula": "Rb2CuBr2Cl2", "space_group": "Cmce", "property": "band gap and magnetic moments under pressure", "method": {"name": "r²SCAN+rVV10, from cells of slightly less and more volume with the shape and atoms relaxed, at 0 K", "program": "dft", "known_error": "In our tests of r²SCAN on nine mostly stiff crystals without moments, the gap's dE/d ln V was on average 1.0 eV from the measured one and its dE/dP 7 meV per GPa, though a soft crystal's error per GPa can be many times that, and those tests say nothing of a magnet's slopes."}, "notes": ["The remaining notes are on the crystal's structure and ground state.", "Without a U, the gap in r²SCAN+rVV10 of a compound with moments on an open d shell can be several times too narrow.", "r²SCAN+rVV10 can choose the wrong magnetic order, or give one to a crystal that really has none."], "caution": "The crystal's structure or ground state is in some doubt; see the notes after the results.", "structure": {"cell": {"a": 16.258, "b": 7.117, "c": 7.117}, "sites": [["Rb", "8d", 0.3657, 0, 0], ["Cu", "4a", 0, 0, 0], ["Br", "8d", 0.1555, 0, 0], ["Cl", "8f", 0, 0.2244, 0.2244]], "relaxed_in": "r²SCAN+rVV10", "starting_structure": "a measured one from the Crystallography Open Database"}, "values": {"gap_slope_with_pressure_meV_per_GPa": -136, "gap_slope_with_log_volume_eV": 2.61, "least_direct_gap_slope_with_log_volume_eV": 2.18, "log_moment_slope_with_log_volume": 0.11, "hydrostatic_bulk_modulus_GPa": 19.3}, "ground_state": {"method": "r²SCAN+rVV10", "program": "dft", "energy_above_hull_meV_per_atom": 0, "band_gap_eV": 0.75, "magnetic_order": "antiferromagnetic", "kind_of_order_is_decided_in_this_method": false}, "notes_on_the_results": {"notes": ["With 2% less and more volume (steps of 0.02 in ln V), and the shape and atoms relaxed, in the same magnetic order, the pressure changes by +0.41 and −0.36 GPa, which is a bulk modulus of 19.3 GPa. Each 1% of volume changes a by 0.27%, b by 0.36% and c by 0.37%.", "The r²SCAN+rVV10 gap changes by −54 meV when squeezed and by +50 meV when stretched, so dE/d ln V is 2.61 eV and dE/dP is −135.8 meV per GPa.", "The least direct gap changes by −44 meV when squeezed and by +43 meV when stretched, so its dE/d ln V is 2.18 eV and its dE/dP is −113.2 meV per GPa.", "The integral of the spin density's size, which is 0.16 μB per atom, changes by −0.22% when squeezed and by +0.23% when stretched, so d ln m/d ln V is 0.11.", "The remaining notes are on the crystal's structure and ground state.", "The magnetic order is undecided, since the lowest states are too close to rank with confidence.", "The gap depends on the order: in r²SCAN+rVV10 and on the same k-points, another state, with a net moment of 1.0 μB per formula unit, has a gap that is 0.06 eV narrower."]}, "run_times": {"this_property": ["r²SCAN+rVV10 relaxation in a fixed cell, 6 runs (28 atoms, 60 k-points, spin-polarised): from 42 s (1 step) to 1.7 min (4 steps) on 16 vCPUs (AMD EPYC), summing to 7.3 min.", "r²SCAN+rVV10 single point with band energies, 3 runs (28 atoms, 60 k-points, bands at 26 k-points, spin-polarised): 41 to 52 s each on 16 vCPUs (AMD EPYC), summing to 2.3 min.", "Together these used 2.6 vCPU-hours."]}}